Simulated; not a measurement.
{"formula": "SrCaMgSbAs", "space_group": "Cmc2_1", "property": "point defect", "of": {"defect": "As vacancy"}, "method": {"name": "HSE06 supercell at one k-point, with the atoms held where r²SCAN+rVV10 left them after a search in PBEsol, and corrected for its size", "program": "VASP 6.6.1, with our DFT code for the band gap and the permittivities, and pydefect 0.10.1 for the correction", "known_error": "Seven anion vacancies' levels were 0.5 eV from measured ones on average."}, "notes": ["Charges from +3 to −3 were calculated, in a supercell of 50 atoms whose images lie 11.7 Å apart. There, at one mean-value k-point, away from Γ, VASP relaxed 19 defect structures with PBEsol, and then, with r²SCAN+rVV10, the best at each charge that the defect held. A relaxation stops, often at its first step in the second functional, once it is predicted to gain under 4 meV more in the first or 8 meV in the second, and that gain is counted. One that runs out of steps may have up to 50 meV left. The size correction (after Kumagai and Oba) uses a static permittivity of 13.5 to 15.1 by axis.", "The remaining notes are on the crystal's structure and ground state.", "The gap in r²SCAN+rVV10 is typically 20 to 30% too narrow, by our tests.", "With spin–orbit coupling a gap in r²SCAN+rVV10 is usually too narrow, so it needn't be nearer the real one than the gap without."], "caution": "Some of these results are doubtful; see the notes after them.", "structure": {"cell": {"a": 4.494, "b": 17.094, "c": 7.605}, "sites": [["Sr", "4a", 0, 0.2106, 0], ["Ca", "4a", 0, 0.0344, 0.3557], ["Mg", "4a", 0, 0.4036, 0.1879], ["Sb", "4a", 0, 0.4348, 0.5639], ["As", "4a", 0, 0.1676, 0.5975]], "relaxed_in": "r²SCAN+rVV10", "starting_structure": "a calculated one from the Open Quantum Materials Database"}, "values": {"host_band_gap_eV": 1.56, "stable_charges": [2, 1, 0], "transition_levels": [{"charges": "+2/+1", "above_valence_band_eV": 0.19, "below_conduction_band_eV": 1.37}, {"charges": "+1/0", "above_valence_band_eV": 1.29, "below_conduction_band_eV": 0.27}]}, "ground_state": {"method": "r²SCAN+rVV10", "program": "our DFT code", "energy_above_hull_meV_per_atom": 0, "magnetic_order": "none"}, "notes_on_the_results": {"notes": ["VASP then ran HSE06 on five of the defect's structures and on the perfect cell, with the atoms held. Those are the states that were stable in r²SCAN or might become so, and the hybrid hasn't tested any other charge. The valence-band top is the perfect cell's highest level, moved by r²SCAN's step from its k-point to the true top, and the gap of 1.6 eV is HSE06's by our DFT code. These values leave out spin–orbit coupling, which narrows the ground state's gap by 0.14 eV.", "As the Fermi level rises through the gap, the defect's charge goes from +2 to +1, then 0. (+2/+1) lies 0.19 eV above the valence-band top and 1.37 eV below the conduction-band bottom. (+1/0) lies 1.29 eV above the valence-band top and 0.27 eV below the conduction-band bottom. No negative state was found to be stable in the gap (though the crossing (0/−1) lies only 0.15 eV inside the conduction band).", "Counting from the valence-band top, the study from r²SCAN+rVV10's energies, in the same gap, has (+2/+1) at 0.19 eV; (+1/0) at 1.21 eV.", "At a charge of +2, with one unpaired electron, its 2 nearest Mg (at first 2.65 Å away) move about 0.15 Å outwards, its nearest Ca (at first 2.93 Å away) moves about 0.2 Å outwards, and its 3 nearest Sr (at first 3.15 Å away) move by 0.2 to 0.5 Å outwards. At a charge of +1, its 2 nearest Mg (at first 2.65 Å away) move about 0.05 Å inwards, its nearest Ca (at first 2.93 Å away) moves about 0.15 Å outwards, and its 3 nearest Sr (at first 3.15 Å away) move about 0.15 Å outwards. At a charge of 0, with one unpaired electron and 49% of the atoms' spin on two Mg and two Sr, its 2 nearest Mg (at first 2.65 Å away) move about 0.1 Å inwards, its nearest Ca (at first 2.93 Å away) moves about 0.05 Å inwards, and its 3 nearest Sr (at first 3.15 Å away) move by under 0.05 Å on average.", "That near the valence-band top, and at so high a charge, (+2/+1) may not lie in the gap at all, given the error of the correction for the cell's size."]}, "run_times": {"this_property": ["Our DFT code, r²SCAN single point, 2 runs (10 atoms): 16 s (45 k-points) and 40 s (160 k-points) on 4 vCPUs (Intel Xeon).", "Our DFT code, r²SCAN single point with band energies, 2 runs (10 atoms, 45 k-points): 20 s (bands at 8 k-points) and 54 s (bands at 62 k-points) on 4 vCPUs (Intel Xeon).", "Our DFT code, HSE06 single point with band energies (10 atoms, 48 k-points, bands at 1 k-point): 2.4 min on 16 vCPUs (Intel Xeon).", "Our DFT code, r²SCAN single point with band energies (10 atoms, 80 k-points, bands at 4 k-points): 21 s on 4 vCPUs (Intel Xeon).", "Our DFT code, r²SCAN DFPT Γ-point phonons, permittivity and Born charges with their ground state (10 atoms, 80 k-points, further k-points of its own for the field's response): 56 s on 16 vCPUs (AMD EPYC).", "pydefect, finite-size charge corrections, 29 runs: 2 to 3 s each on 4 vCPUs, summing to 61 s.", "Its runs, timed or not, include those on the perfect crystal, and the semilocal search for the defect's structures."]}}